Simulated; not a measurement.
{"formula": "HfNAt", "space_group": "Pmmn", "property": "refractive index and optical absorption", "method": {"name": "r²SCAN with spin–orbit coupling, by independent particles, with the shift that would give HSE06's gap without the coupling, and without excitons, local fields or phonons", "program": "dft", "known_error": "In our tests it missed 15 measured gaps of compounds of Tl, Pb or Bi by 0.4 eV on average, mostly too low, and eight refractive indices were 4% too high."}, "notes": ["Each transition is smeared by 0.1 eV, which limits how well an onset is placed.", "Local fields would lower the index and the absorption most for light polarised perpendicular to its layers. In our tests on four layered semiconductors, that index less the one within the layers was 0.2 to 0.6 too high, so a large birefringence may be half the real one, and a small one many times too small or of the wrong sign.", "The remaining notes are on the crystal's structure and ground state.", "Rough estimates, from structures that learned potentials relaxed, put some other structures of this formula higher, and DFT didn't calculate them.", "Nearly all the compounds of At from which the hull is built are copies of like elements' compounds, so a missing competing phase is likelier than usual.", "Spin–orbit coupling, left out unless a result names it, is strong in At. In our r²SCAN tests it raised four astatides' formation energies by 0.2 eV per At atom, lowered KAtF₄'s by as much, and narrowed the astatides' gaps by up to 0.9 eV.", "The gap in r²SCAN+rVV10 is typically 20 to 30% too narrow, by our tests.", "With spin–orbit coupling a gap in r²SCAN+rVV10 is usually too narrow, so it needn't be nearer the real one than the gap without."], "caution": "Some of these results are doubtful; see the notes after them.", "values": {"refractive_index_at_long_wavelengths": 2.55, "electronic_permittivity": 6.52, "refractive_index_at_589_nm": 2.75, "refractive_index_at_589_nm_by_polarisation": {"along a": 3.08, "along b": 2.51, "along c": 2.61}, "birefringence_at_long_wavelengths": 0.387, "birefringence_at_589_nm": 0.569, "abbe_number": null, "onset_of_direct_absorption_at_1_per_μm_eV": 2.7, "onset_above_band_gap_eV": 1.23, "onset_of_direct_absorption_at_10_per_μm_eV": 3.18, "direct_absorption_at_589_nm_per_μm": 0.55, "efficiency_of_an_ideal_solar_cell_0.5_μm_thick_by_direct_absorption_percent": 13.3}, "structure": {"origin_choice": 2, "cell": {"a": 3.754, "b": 4.099, "c": 9.649}, "sites": [["Hf", "2a", 0.25, 0.25, 0.0847], ["N", "2b", 0.25, 0.75, 0.0249], ["At", "2b", 0.25, 0.75, 0.6689]], "relaxed_in": "r²SCAN+rVV10", "starting_structure": "a guess, made by putting other elements into another crystal's structure, with its cell estimated from like compounds, by learned potentials and a fit to DFT's volumes"}, "ground_state": {"method": "r²SCAN+rVV10", "program": "dft", "energy_above_hull_meV_per_atom": 0, "magnetic_order": "none"}, "notes_on_the_results": {"notes": ["Every transition is moved up by 0.48 eV, which without the coupling would make the least direct gap 1.94 eV, as in HSE06. The coupling narrows r²SCAN's least direct gap by 0.47 eV, to 0.99 eV, which the shift makes 1.47 eV. It narrows r²SCAN's band gap by 0.47 eV, and the same change turns the 1.94 eV in HSE06 into 1.47 eV.", "Direct absorption that is under 1 per μm, but can still matter in a thick piece, begins at the least direct gap of 1.47 eV.", "Some polarisation reaches 1 per μm at 1.62 eV, and at 3.02 eV all of them do, a spread of 1.41 eV. By axis, it is first reached at 2.62 eV along a, 1.62 eV along b and 3.02 eV along c. In between, the strongest absorption falls back to 0.91 per μm, at 1.73 eV.", "Up to 8 eV, the mean ε₂, smoothed by 0.1 eV, has peaks of 8.3 at 4.5 eV, 9.0 at 5.2 eV and 6.5 at 7.0 eV.", "Light of 589 nm lies above the direct gap, so the index there is the real part of a complex one, which we haven't tested and which can change fast with the wavelength. The mean index rises by 0.1800 from 656 to 486 nm, for an Abbe number of 9.7, which doesn't count, since the crystal absorbs at or near those wavelengths.", "Sunlight (AM1.5G) offers 30.1 mA/cm² above the band gap of 1.47 eV, of which a film 500 nm thick on a mirror, with no reflection at its front, absorbs 12.6. With only the radiative loss of a perfect absorber with that gap, a film's efficiency would be 13.3%.", "Without the coupling, by the same functional and shift, absorption would reach 1 per μm at 2.59 eV, which is 0.65 eV above its band gap of 1.94 eV; the spread between polarisations would be 1.49 eV; at 589 nm the absorption would be 0.52 per μm and the index 2.69; a film's efficiency would be 13.2%."]}, "run_times": {"this_property": ["r²SCAN single point, 2 runs (6 atoms): 5 s (60 k-points) and 15 s (252 k-points) on 4 vCPUs (AMD EPYC).", "r²SCAN single point with band energies, 2 runs (6 atoms, 60 k-points): 11 s (bands at 8 k-points) and 15 s (bands at 102 k-points) on 4 vCPUs.", "HSE06 single point with band energies (6 atoms, 147 k-points, bands at 5 k-points): 52 s on 16 vCPUs (Intel Xeon).", "r²SCAN+SOC single point with band energies (6 atoms, 60 k-points, with a search for the band edges over many further k-points): 53 s on 16 vCPUs (AMD EPYC).", "r²SCAN+SOC single point with independent-particle optics (6 atoms, 324 k-points, 8,748-point k-mesh for the optics, 76 empty bands): 48 min on 32 vCPUs (Intel Xeon).", "r²SCAN single point with independent-particle optics (6 atoms, 324 k-points, 8,748-point k-mesh for the optics, 38 empty bands): 93 s on 16 vCPUs (AMD EPYC).", "r²SCAN single point with independent-particle optics (6 atoms, 120 k-points, 38 empty bands, k·p interpolation between the k-points): 3.0 min on 4 vCPUs (Intel Xeon).", "Together these used 26 vCPU-hours."]}}